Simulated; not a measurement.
{"formula": "Ge8Te7Se", "space_group": "R3m", "property": "phonon spectrum", "method": {"name": "harmonic phonons by finite displacements in r²SCAN+rVV10", "program": "The DFT code for the forces and phonopy 4.13 for the interpolation, with our own scripts for the force constants and sums", "known_error": "In our tests of r²SCAN on insulators without moments, the highest optical frequency at Γ, without any longitudinal shift, was typically 1.3% from the measured one (91 crystals) and the entropy at 298 K 1.2% (62), with nine in ten within about 6 and 4%, but one soft polar mode was 30% too low."}, "notes": ["The force constants are from frozen waves at 4 distinct wavevectors, on a superlattice that is at least 16 Å across.", "The LO–TO splitting is from Born charges and ε∞ found by perturbation theory with r²SCAN.", "The sums over the modes are given whether or not the crystal survives to each temperature, and leave out anharmonicity and thermal expansion.", "An instability between the calculated wavevectors could be missed, as could a weak one to a uniform strain.", "The Debye temperature is that of a Debye spectrum with the same mean frequency, and can lie far from the usual one, which rests on the sound waves.", "The dispersion's lines are in the reciprocal axes of the conventional cell, and run from Γ up to the wave that doubles the primitive cell. A point with * is interpolated, which is least sure for the lowest branches, and can make a real mode imaginary. At ζ = 0 the longitudinal modes have their shift for that direction.", "Wavevectors q are in the reciprocal axes of the conventional cell.", "The values leave out spin–orbit coupling."], "caution": "The crystal's structure or ground state is in some doubt; see the notes after the results.", "structure": {"cell": {"a": 8.284, "c": 21.624}, "sites": [["Ge", "3a", 0, 0, 0], ["Ge", "3a", 0, 0, 0.4993], ["Ge", "9b", 0.1585, 0.8415, 0.8318], ["Ge", "9b", 0.1654, 0.8346, 0.334], ["Te", "3a", 0, 0, 0.2663], ["Te", "9b", 0.1665, 0.8335, 0.0991], ["Te", "9b", 0.1666, 0.8334, 0.5991], ["Se", "3a", 0, 0, 0.7716]], "relaxed_in": "r²SCAN+rVV10", "starting_structure": "an ordered model of a disordered alloy, made by putting other elements into a structure from the Materials Project or the Crystallography Open Database and relaxing it with the learned potential PET-OMat"}, "values": {"has_imaginary_modes": false, "highest_frequency_cm-1": 192, "optical_frequencies_at_gamma_cm-1": [56, 57, 57, 59, 59, 61, 63, 63, 78, 78, 80, 83, 84, 84, 84, 91, 93, 93, 94, 96, 96, 99, 99, 101, 108, 108, 121, 121, 121, 136, 140, 140, 142, 143, 144, 144, 145, 145, 157, 157, 161, 182, 182, 184, 192], "frequencies_at_zone_boundary_cm-1": {"q = (0, 1/2, 1)": [39, 40, 43, 45, 52, 57, 61, 63, 64, 67, 68, 71, 75, 75, 77, 81, 86, 87, 88, 88, 89, 90, 95, 97, 106, 108, 115, 118, 121, 124, 128, 130, 136, 136, 137, 139, 141, 143, 150, 151, 153, 157, 158, 166, 167, 171, 174, 183], "q = (0, 0, 3/2)": [43, 43, 45, 45, 56, 60, 64, 64, 66, 66, 66, 68, 70, 72, 72, 74, 74, 74, 86, 86, 88, 90, 90, 91, 119, 124, 126, 126, 130, 130, 132, 132, 135, 135, 136, 137, 145, 145, 146, 146, 168, 168, 169, 169, 169, 172, 186, 190], "q = (1/2, 0, 1/2)": [51, 52, 52, 54, 56, 57, 61, 63, 65, 68, 68, 68, 69, 71, 74, 75, 76, 77, 78, 80, 85, 86, 87, 88, 121, 124, 125, 128, 129, 130, 132, 133, 135, 137, 140, 142, 145, 146, 147, 151, 161, 163, 164, 166, 171, 176, 181, 184]}, "dispersion_cm-1": {"(ζ, 0, 0)": {"ζ = 0": [0, 0, 0, 56, 57, 57, 59, 59, 61, 63, 63, 78, 78, 80, 83, 83, 83, 84, 91, 93, 93, 94, 96, 98, 99, 101, 107, 108, 119, 121, 121, 136, 139, 140, 142, 142, 143, 144, 145, 145, 156, 157, 161, 164, 182, 182, 184, 192], "ζ = 3/4*": [34, 44, 47, 54, 57, 58, 61, 61, 63, 66, 68, 70, 70, 72, 72, 75, 81, 82, 82, 85, 85, 91, 93, 98, 114, 118, 123, 123, 128, 130, 131, 133, 135, 136, 137, 142, 143, 145, 146, 151, 153, 155, 166, 172, 174, 177, 180, 186], "ζ = 3/2": [39, 40, 43, 45, 52, 57, 61, 63, 64, 67, 68, 71, 75, 75, 77, 81, 86, 87, 88, 88, 89, 90, 95, 97, 106, 108, 115, 118, 121, 124, 128, 130, 136, 136, 137, 139, 141, 143, 150, 151, 153, 157, 158, 166, 167, 171, 174, 183]}, "(ζ, ζ, 0)": {"ζ = 0": [0, 0, 0, 56, 57, 57, 59, 59, 61, 63, 63, 78, 78, 80, 83, 83, 83, 84, 91, 93, 93, 94, 96, 98, 99, 101, 107, 108, 119, 121, 121, 136, 139, 140, 142, 142, 143, 144, 145, 145, 156, 157, 161, 164, 182, 182, 184, 192], "ζ = 1/3*": [44, 47, 51, 54, 57, 59, 60, 60, 63, 65, 66, 66, 73, 76, 77, 78, 79, 81, 83, 84, 85, 89, 90, 96, 112, 117, 122, 124, 127, 128, 129, 131, 133, 135, 138, 140, 142, 144, 149, 151, 159, 162, 166, 167, 167, 171, 175, 181], "ζ = 1/2": [39, 40, 43, 45, 52, 57, 61, 63, 64, 67, 68, 71, 75, 75, 77, 81, 86, 87, 88, 88, 89, 90, 95, 97, 106, 108, 115, 118, 121, 124, 128, 130, 136, 136, 137, 139, 141, 143, 150, 151, 153, 157, 158, 166, 167, 171, 174, 183]}, "(0, 0, ζ)": {"ζ = 0": [0, 0, 0, 56, 57, 57, 59, 59, 61, 63, 63, 78, 78, 80, 83, 83, 83, 84, 91, 93, 93, 94, 96, 96, 99, 99, 101, 108, 108, 121, 121, 124, 136, 140, 140, 143, 144, 144, 145, 145, 147, 157, 157, 174, 182, 182, 185, 192], "ζ = 3/4*": [24, 24, 31, 57, 57, 58, 59, 59, 63, 63, 64, 74, 74, 76, 78, 82, 84, 84, 85, 87, 87, 95, 95, 97, 104, 113, 113, 115, 115, 129, 131, 131, 133, 137, 137, 141, 143, 143, 150, 150, 155, 155, 155, 178, 180, 180, 183, 192], "ζ = 3/2": [43, 43, 45, 45, 56, 60, 64, 64, 66, 66, 66, 68, 70, 72, 72, 74, 74, 74, 86, 86, 88, 90, 90, 91, 119, 124, 126, 126, 130, 130, 132, 132, 135, 135, 136, 137, 145, 145, 146, 146, 168, 168, 169, 169, 169, 172, 186, 190]}}, "density_of_states": {"bin_width_cm-1": 10, "percent_of_modes": [0, 0, 1, 2, 3, 8, 11, 11, 10, 5, 1, 4, 8, 10, 8, 5, 5, 5, 3, 0]}, "mean_frequency_cm-1": 107, "mean_frequency_by_element_cm-1": {"Ge": 115, "Te": 97, "Se": 116}, "debye_temperature_of_the_mean_frequency_K": 206, "widest_gap_cm-1": 0, "zero_point_energy_meV_per_atom": 19.9, "vibrational_free_energy_meV_per_atom": {"50 K": 19, "100 K": 12, "200 K": -16, "298 K": -56, "600 K": -224, "1000 K": -505}, "vibrational_entropy_J_per_K_mol_atoms": {"50 K": 7.3, "100 K": 18.9, "200 K": 34.3, "298 K": 43.9, "600 K": 61.1, "1000 K": 73.8}, "isochoric_heat_capacity_J_per_K_mol_atoms": {"50 K": 12.6, "100 K": 20.2, "200 K": 23.6, "298 K": 24.3, "600 K": 24.8, "1000 K": 24.9}, "isochoric_specific_heat_at_298_K_J_per_g_K": 0.25, "mean_on_site_force_constant_N_per_m": {"Ge": 65, "Te": 81, "Se": 72}, "rms_displacement_along_one_axis_at_298_K_Å": {"Ge": 0.118, "Te": 0.103, "Se": 0.116}, "rms_displacement_along_one_axis_at_0_K_Å": {"Ge": 0.049, "Te": 0.04, "Se": 0.048}, "rms_displacement_by_axis_at_298_K_Å": {"Ge": {"c": 0.118, "perpendicular to c": 0.118}, "Te": {"c": 0.11, "perpendicular to c": 0.1}, "Se": {"c": 0.125, "perpendicular to c": 0.111}}}, "ground_state": {"method": "r²SCAN+rVV10", "program": "dft", "energy_above_hull_meV_per_atom": 37, "magnetic_order": "none"}, "notes_on_the_results": {"notes": ["The optical frequencies at Γ are without the shift of the longitudinal modes, which takes none above the highest.", "The zone's boundary is listed only where a wave doubles the cell. The softest mode there has 54% of its kinetic energy on Te and 41% on Ge, and moves the atoms mostly perpendicular to c. Ge moves furthest.", "The spectrum has no gap wider than 6 cm⁻¹.", "The remaining notes are on the crystal's structure and ground state.", "In r²SCAN+rVV10, a gap as narrow as this crystal's is often half the real one, or less."]}, "run_times": {"this_property": ["r²SCAN+rVV10 single point, 93 runs: from 16 s (16 atoms, 128 k-points) to 76 s (32 atoms, 64 k-points) on 16 vCPUs (AMD EPYC), summing to 86 min.", "r²SCAN DFPT permittivity and Born charges with their ground state (16 atoms, 98 k-points, 9×9×9 k-mesh for the density and further k-points of its own for the field's response): 27 s on one H100 GPU.", "phonopy, phonon spectrum and thermal properties from given force constants (16 atoms): 4 s on 4 vCPUs (AMD EPYC).", "phonopy, phonon density of states from given force constants (16 atoms): 2 s on 4 vCPUs (Intel Xeon).", "phonopy, phonon dispersion from given force constants (16 atoms): 2 s on 4 vCPUs (Intel Xeon).", "Together these used 23 vCPU-hours and 27 s of an H100."]}}